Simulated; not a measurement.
{"formula": "ZnAlAsSe", "space_group": "R3m", "property": "point defect", "of": {"defect": "F on Se's site"}, "method": {"name": "r²SCAN supercell at one k-point, searched from several starting structures in PBEsol, corrected for its size, and set against HSE06's band edges", "program": "VASP 6.6.1, with our DFT code for the band edges and the permittivity, and pydefect 0.10.1 for the correction", "known_error": "Twenty donors' levels were 0.15 eV from measured ones on average, but the seven deeper than 0.1 eV were 0.4 off and the worst 1.4; formation energies were 0.5 eV off for Schottky and Frenkel pairs, nearly all in halides, and a like calculation of neutral oxygen vacancies was 0.8 eV off."}, "notes": ["Charges from +1 to −1 were calculated, in a supercell of 48 atoms whose images lie 10.6 Å apart. There, at one mean-value k-point, away from Γ, VASP relaxed ten defect structures with PBEsol, and then, with r²SCAN, the best at each charge that the defect held. A relaxation stops, often at its first step in the second functional, once it is predicted to gain under 4 meV more in the first or 8 meV in the second, and that gain is counted. One that runs out of steps may have up to 50 meV left. The size correction (after Kumagai and Oba) uses a static permittivity of 10.0.", "F₂ is taken as no richer than at 1000 K and 1 bar, and all else is at 0 K.", "The remaining notes are on the crystal's structure and ground state.", "The gap in r²SCAN is typically 20 to 30% too narrow, by our tests."], "caution": "Some of these results are doubtful; see the notes after them.", "structure": {"cell": {"a": 4.011, "c": 19.629}, "sites": [["Zn", "3a", 0, 0, 0], ["Al", "3a", 0, 0, 0.496], ["As", "3a", 0, 0, 0.1234], ["Se", "3a", 0, 0, 0.6205]], "relaxed_in": "r²SCAN", "starting_structure": "a calculated one, made by putting other elements into a structure from the Materials Project or the Crystallography Open Database and relaxing it with the learned potential PET-OMat"}, "values": {"host_band_gap_eV": 2.42, "stable_charges": [1, -1], "transition_levels": [{"charges": "+1/-1", "above_valence_band_eV": 1.69, "below_conduction_band_eV": 0.73}], "formation_energy_with_fermi_level_at_valence_band_top_eV": {"+1": 0.57, "0": 2.71, "-1": 3.95}, "formation_energy_with_fermi_level_in_mid_gap_eV": 1.78, "growth_for_these_energies": {"favours_the_defect": "most", "chemical_potentials_from_elements_at_0_K_eV": {"F": -4.93, "Se": -1.7}, "in_equilibrium_with": ["elemental Zn", "solid AlAs from the Materials Project", "solid AlF₃ from the Materials Project", "solid Zn₃As₂ from the Materials Project"]}, "capture_of_a_carrier": {"charge_before": -1, "captures": "hole", "zero_phonon_line_eV": 1.24, "relaxation_energy_eV": 0.53, "mean_phonon_energy_meV": 21, "huang_rhys_factor": 24.9, "classical_barrier_to_nonradiative_capture_eV": 0.24, "emission_peak_if_radiative_eV": 0.71, "emission_width_at_300_K_eV": 0.4}}, "ground_state": {"method": "r²SCAN", "program": "our DFT code", "energy_above_hull_meV_per_atom": 1, "magnetic_order": "none"}, "notes_on_the_results": {"notes": ["Aligned by the mean electrostatic potential, HSE06's valence-band top lies 0.25 eV below r²SCAN's, and its conduction-band bottom 0.16 eV above r²SCAN's, whose gap is 2.00 eV with the supercell's settings. Unless it is said below, a deep level stays put while those edges move, so its depth changes by that edge's shift.", "The level (+1/−1) takes more than one electron at once (negative U), and there the charge 0 lies 0.45 eV higher.", "At a charge of +1, it has 1 Al at 1.73 Å, where Se had 1 Al at 2.44 Å and 3 Zn at 2.49 Å (of which 3 Zn are now 2.96 to 3.25 Å away), and lies 0.6 Å off the site. At a charge of −1, it has 1 Al at 1.76 Å and 1 Zn at 2.19 Å, where Se had 1 Al at 2.44 Å and 3 Zn at 2.49 Å (of which 2 Zn are now 3.02 Å away), and lies 1.2 Å off the site, and 2 Zn atoms have moved 0.7 to 0.8 Å towards the defect's site.", "These energies put the crystal 1 meV per atom above its competing phases of other formulas, which is within the functional's error, so it is taken as level with them, which narrows the chemical potentials' range or fixes them.", "At a charge of −1 the defect can capture a hole from the valence-band top, which frees 1.24 eV. The atoms then move, by 6.8 amu^½ Å in mass-weighted distance, and give 0.53 eV to phonons, so the emission peaks at 0.71 eV. Of that relaxation, 0.06 eV is the correction for the cell's size, mostly for the ions' polarisation beyond it. The motion and its forces are only those within the cell. By the forces that set off that motion, the phonons' mean energy is 21 meV, and so the Huang–Rhys factor is 25. That makes the band 0.25 eV wide at half its height in the cold, and 0.40 eV at 300 K. The two states' parabolas cross 0.24 eV up, which is the classical barrier to capture without light. Any error in HSE06's gap passes into these energies. This capture is at the level (0/−1), 1.24 eV above the valence-band top and 1.18 eV below the conduction-band bottom. That isn't among the levels above, since the state at a charge of 0 misses being stable by 0.45 eV where it comes nearest. In that state, with one unpaired electron and 47% of the atoms' spin on two Zn, it has 1 Al at 1.76 Å and 1 Zn at 2.33 Å, where Se had 1 Al at 2.44 Å and 3 Zn at 2.49 Å (of which 2 Zn are now 2.98 to 3.01 Å away), and lies 0.9 Å off the site. Stiff modes rule the phonons' mean energy, so the Huang–Rhys factor is a lower bound. In our tests in GaN, this method's emission peaks were 0.15 to 0.9 eV too low.", "Only the nearest neighbours are listed, so longer bonds may be left out. HSE06 often makes so wide a gap too narrow, by a few tenths of an eV or, in the widest, by over 2 eV, so levels may lie further from one edge or both than is given, and one just inside the true gap may be missed. The edges' error also passes into the formation energies of charged states, and of those with a shallow or localised carrier."]}, "run_times": {"this_property": ["Our DFT code, r²SCAN single point (4 atoms, 108 k-points): 3 s on 4 vCPUs (AMD EPYC 9R45).", "Our DFT code, HSE06 single point (4 atoms, 108 k-points): 9 s on 16 vCPUs (AMD EPYC).", "Our DFT code, r²SCAN single point with band energies (4 atoms, 196 k-points, bands at 4 k-points): 8 s on 4 vCPUs (AMD EPYC).", "Our DFT code, r²SCAN DFPT Γ-point phonons, permittivity and Born charges with their ground state (4 atoms, 196 k-points, further k-points of its own for the field's response): 57 s on 4 vCPUs (Intel Xeon 6975P-C).", "pydefect, finite-size charge corrections, 10 runs: 2 to 3 s each on 4 vCPUs, summing to 23 s.", "Its runs, timed or not, include those on the perfect crystal, and any on an element, but not those behind its hull of competing phases."]}}